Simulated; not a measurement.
{"formula": "La2PtSn2", "space_group": "C2/m", "property": "orbital make-up of the electronic states", "method": {"name": "r²SCAN, with Löwdin's projections of the states", "program": "our DFT code", "known_error": "In our tests on 61 crystals, our DFT code and VASP agreed within 0.05 eV on a centre and 1 point on a share nine times in ten, but another choice of orbitals often changes a share by 10 to 60% of itself, and typically moves a centre by 0.1 eV, or by 0.3 for an early metal's d and 0.7 for a metal's p."}, "notes": ["Our DFT code projects the states on free atoms' orbitals, made orthogonal by Löwdin's method, and our own script averages over energy, so counts and shares are approximate.", "A shell's centre is the mean energy of the middle 80% of its filled states, over all its element's atoms, and its marks are the means around their 10% and 90% points. Its count includes its share of the bonds, so a formally empty shell has one too.", "Energies are from the Fermi level, and states are counted down to −12 eV, or −17 for La 5d, Sn 5s and Sn 5p. A shell may have gaps between its marks, so its centre is a mean and needn't be a level. Weight in a distant band can pull a mark far out, and the centre too.", "Densities of states are of both spins, and are converged to about 5%, except beside narrow peaks and in dips. Those at the Fermi level are averaged over about 0.1 eV, so beside a steep edge they take in its tail.", "The rest of the states lies in shells that aren't named, such as most elements' outer s, or in no orbital, as between the atoms. Most metals' empty p shells aren't projected on, so their neighbours' counts and shares take in part of that weight.", "The d shell of La is wide enough to take in part of the neighbours' states, so its weight in the filled states and at the Fermi level can be too high.", "The f shell of La is empty in the free atom, so its count is mixed in from other states, and its weight in the filled states and at the Fermi level depends much on the projection.", "These states are calculated without spin–orbit coupling, which would split Pt 5d and Sn 5p."], "structure": {"cell": {"a": 11.441, "b": 4.705, "c": 11.573, "beta": 117.97}, "sites": [["La", "4i", 0.0073, 0, 0.3326], ["La", "4i", 0.191, 0, 0.1256], ["Pt", "4i", 0.2714, 0, 0.6685], ["Sn", "4i", 0.3457, 0, 0.4513], ["Sn", "4i", 0.4785, 0, 0.1169]], "relaxed_in": "r²SCAN", "starting_structure": "a calculated one from the Alexandria database"}, "values": {"filled_shells": {"La 5d": {"electrons_per_atom": 2.1, "centre_eV": -2.22, "lower_mark_eV": -6.4, "upper_mark_eV": -0.4}, "La 4f": {"electrons_per_atom": 0.2, "centre_eV": -1.71, "lower_mark_eV": -4.5, "upper_mark_eV": -0.3}, "Pt 5d": {"electrons_per_atom": 9.0, "centre_eV": -3.38, "lower_mark_eV": -4.3, "upper_mark_eV": -2.1}, "Sn 5s": {"electrons_per_atom": 1.4, "centre_eV": -7.54, "lower_mark_eV": -8.8, "upper_mark_eV": -3.7}, "Sn 5p": {"electrons_per_atom": 2.8, "centre_eV": -2.4, "lower_mark_eV": -4.9, "upper_mark_eV": -0.7}}, "states_at_the_fermi_level_per_eV_per_atom": 0.63, "mean_states_per_eV_per_atom_in_ranges_from_the_fermi_level": {"−1.5 to 0 eV": 0.63, "−0.3 to 0 eV": 0.38, "0 to 0.3 eV": 0.63, "0 to 1.5 eV": 0.73}, "shares_at_the_fermi_level_percent": {"La 5d": 62, "Sn 5p": 19, "Pt 5d": 6, "La 4f": 6, "Sn 5s": 2, "the rest": 6}, "states_at_the_fermi_level_per_eV_per_atom_of_its_element": {"La 5d": 0.97, "La 4f": 0.087, "Pt 5d": 0.2, "Sn 5s": 0.025, "Sn 5p": 0.29}}, "ground_state": {"method": "r²SCAN", "program": "our DFT code", "energy_above_hull_meV_per_atom": 16, "magnetic_order": "none"}, "notes_on_the_results": {"notes": ["Within 1.5 eV of the Fermi level the density of states, per eV and atom and averaged over about 0.1 eV, is highest (1.30) at the upper end of that range. Within 1.5 eV of the Fermi level it is lowest (0.24) at +0.65 eV."]}, "run_times": {"this_property": ["Our DFT code, r²SCAN single point with density of states (10 atoms, 9×9×9 k-mesh, 16×16×16 k-mesh for the density of states): 3.0 min on 16 vCPUs (AMD EPYC)."]}}